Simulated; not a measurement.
{"series": "Nb adatoms on faces of Fe", "what_changes": "the face", "about": "These values are gathered from the members' own records, and the series may have further members that aren't given here. A pair of members is compared in the methods that have both. The methods disagree on it if two put it in opposite orders, each by more than any stated margin, and it's otherwise too close to tell if one is within that margin. Signs are counted likewise. A percentage is null where the mean size is within the margin. Agreement between methods doesn't show that they're right.", "quantities": [{"quantity": "barrier for hopping, in the easiest direction, in eV", "methods_and_checks": ["Plane-wave PAW in the DFT code. Sites and paths were searched on a learned potential that was corrected to each member's first method, and were converged in every semilocal one, while any hybrid's values are single points. A barrier for hopping is the highest saddle on the lowest route that was found from the adatom's lowest site to a copy of it, less that site's energy. On flat faces, mostly of metals, r²SCAN+rVV10's barriers have a median error of 26% against 87 measurements, which misses our mark of 20%."], "members": [{"member": "Fe(100)", "note": "Its own record lists a doubt.", "RPBE": 0.347, "r²SCAN+rVV10": 0.522}, {"member": "Fe(110)", "note": "Its own record lists a doubt.", "RPBE": 0.172, "r²SCAN+rVV10": 0.199}], "agreement": {"margin": 0.02, "r²SCAN+rVV10 against RPBE": {"on_each_member's_sign": {"agree": 2, "disagree": 0}, "on_each_pair's_order": {"agree": 1, "disagree": 0}, "mean_difference": 0.101, "mean_absolute_difference_as_percent_of_the_mean_size": 38.9, "mean_absolute_difference_in_changes_between_members_as_percent_of_their_mean_size": 84.6}}}, {"quantity": "adsorption energy, in eV", "methods_and_checks": ["Plane-wave PAW in the DFT code. Sites and paths were searched on a learned potential that was corrected to each member's first method, and were converged in every semilocal one, while any hybrid's values are single points. An adsorption energy is from the clean slab and the free atom, and is negative where the atom binds. Against 26 measured adsorption energies of metal atoms, nearly all on metals, r²SCAN+rVV10's median error is 26% (0.53 eV; always guessing the measured median gives 15%), and it binds too strongly in 21. That misses our mark of 10%."], "members": [{"member": "Fe(100)", "note": "Its own record lists a doubt.", "RPBE": -5.537, "r²SCAN+rVV10": -5.387}, {"member": "Fe(110)", "note": "Its own record lists a doubt.", "RPBE": -6.032, "r²SCAN+rVV10": -6.243}], "agreement": {"margin": 0.02, "r²SCAN+rVV10 against RPBE": {"on_each_member's_sign": {"agree": 2, "disagree": 0}, "on_each_pair's_order": {"agree": 1, "disagree": 0}, "mean_difference": -0.0305, "mean_absolute_difference_as_percent_of_the_mean_size": 3.1, "mean_absolute_difference_in_changes_between_members_as_percent_of_their_mean_size": 72.9}}}]}